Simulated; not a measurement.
{"material": "amorphous P₀.₇Al₀.₃O₂.₂ on GaSb", "family": "amorphous insulators on silicon, germanium and other cubic channels", "design": {"channel": "GaSb", "host": "P", "guest": "Al", "share": 0.3, "nitrogen": 0}, "what": "one periodic stack of amorphous P₀.₇Al₀.₃O₂.₂ and GaSb(001), with two interfaces", "formula": "Al16Ga48O131P38Sb40", "method": "A stack is periodic, with two abrupt interfaces on GaSb(001), and has no native oxide, interlayer, hydrogen or fixed charge. Both of the channel's faces end in Ga. The insulator has just enough extra anions to take the electrons of the faces' cut bonds. The insulator was melted and quenched between the faces by the learned potential PET-MAD, with every mass set to 25 u, under restraints that keep the channel whole, its back bonds free of anions, the anions apart and the film unpolarised. Then r²SCAN relaxed it for up to about eight steps at one k-point, with the channel's inner planes held, and lined up the two sides by the potentials at their atoms. The insulator's edges are medians over 6 cells of the glass alone, which PET-MAD quenched and r²SCAN relaxed. They are from PBE0 with 1/ε∞ of exact exchange, in one snapshot of PET-MAD's zero-point and 300 K vibrations. The channel's edges are HSE06's at r²SCAN's lattice, with the valence edge raised as spin–orbit coupling raises r²SCAN's. The code is our DFT code, but for the channel's lattice and spin–orbit shift and the glass's ε∞, which are VASP's.", "check_against_measurements": {"summary": "This method failed its check, against internal photoemission from one group on 12 channels and photoemission from seven groups on silicon. Between channels, a change in the insulator's conduction edge over the channel's valence edge was 0.68 eV off (root mean square), where 0.5 was allowed and predicting no change gives 0.70. A change of insulator was 0.69 eV off for electrons, against 0.64, and 0.87 for holes, against 0.92. Without silica, both were about twice as far off as predicting no change. Against internal photoemission, the conduction edges of insulators other than silica lay 0.5 eV too low on silicon, on average, and 0.5 eV too high on germanium. Barriers for holes were 0.7 eV too high on average, and Al₂O₃'s and HfO₂'s on silicon 0.9 to 2.3 eV too high. Nine of the alloy channels weren't compared, SiGe among them. The channel's gap, which the barrier for electrons subtracts, is unchecked, as are the density, the permittivity and the bonds.", "properties": {}}, "caveats": ["The potential feels no long-range field, and it sets where the ions near the interface end up, and so the interface's dipole. Melting eight pairs again in r²SCAN moved their mean barriers by up to 0.7 eV, and the standard errors leave that out.", "A stack has a gap if r²SCAN gives it over 0.3 eV at its one k-point. The others are averaged in, and the mean is unsound if they are the majority.", "By our own rule, a cell is partly crystallised if its cations' strongest Bragg peak is over half a perfect crystal's. Glassy ones have 0.15 to 0.4 of it, and some lie between.", "The hybrid's gaps of these glasses can miss those of real films by about 2 eV either way. Silica's is 9.9 eV against a measured 8.9 (Afanas'ev and Stesmans, 2000)."], "this_stack": {"electron_barrier_ev": 4.274, "hole_barrier_ev": 4.352, "r2scan_gap_at_one_k_point_ev": 0.874}, "mean_of_all_stacks": {"electron_barrier_ev": 4.07, "hole_barrier_ev": 4.557, "percent_with_a_gap": 50.0}, "partly_crystallised": false, "strongest_bragg_peak_of_the_cations": 0.172, "mean_atom_of_the_channel_faces": {"bonds_to_insulator_anions": 2.062, "bonds_to_insulator_cations": 0.0, "bonds_along_the_face": 0.0, "share_with_under_four_bonds": 0.0}, "largest_force_left_ev_angstrom": 0.139, "quench_ps": 13.8, "structure_from_learned_potential": {"lattice_angstrom": [[12.272, 0.0, 0.0], [0.0, 12.272, 0.0], [0.0, 0.0, 38.69]], "sites_fractional": [["Ga", 0.0174, 0.0192, 0.3909], ["Ga", 0.1996, 0.214, 0.3896], ["Ga", 0.0003, 0.4755, 0.3984], ["Ga", 0.2643, 0.7862, 0.3909], ["Ga", 0.5144, 0.0168, 0.4012], ["Ga", 0.7118, 0.2081, 0.4026], ["Ga", 0.5406, 0.5423, 0.3939], ["Ga", 0.744, 0.7323, 0.3991], ["Sb", 0.1158, 0.3699, 0.3517], ["Sb", 0.3756, 0.1252, 0.359], ["Sb", 0.1275, 0.8854, 0.3506], ["Sb", 0.377, 0.6305, 0.3582], ["Sb", 0.627, 0.3714, 0.3608], ["Sb", 0.8644, 0.1284, 0.3576], ["Sb", 0.6298, 0.8774, 0.3607], ["Sb", 0.8817, 0.6198, 0.36], ["Ga", 0.9891, 0.2458, 0.3159], ["Ga", 0.2588, 0.0061, 0.3155], ["Ga", 0.9994, 0.7469, 0.318], ["Ga", 0.251, 0.5012, 0.3179], ["Ga", 0.4996, 0.252, 0.319], ["Ga", 0.7485, 0.9991, 0.3182], ["Ga", 0.5033, 0.7543, 0.3188], ["Ga", 0.7534, 0.4988, 0.3195], ["Sb", 0.125, 0.125, 0.2775], ["Sb", 0.375, 0.375, 0.2775], ["Sb", 0.125, 0.625, 0.2775], ["Sb", 0.375, 0.875, 0.2775], ["Sb", 0.625, 0.125, 0.2775], ["Sb", 0.875, 0.375, 0.2775], ["Sb", 0.625, 0.625, 0.2775], ["Sb", 0.875, 0.875, 0.2775], ["Ga", 0.0, 0.0, 0.2379], ["Ga", 0.25, 0.25, 0.2379], ["Ga", 0.0, 0.5, 0.2379], ["Ga", 0.25, 0.75, 0.2379], ["Ga", 0.5, 0.0, 0.2379], ["Ga", 0.75, 0.25, 0.2379], ["Ga", 0.5, 0.5, 0.2379], ["Ga", 0.75, 0.75, 0.2379], ["Sb", 0.125, 0.375, 0.1982], ["Sb", 0.375, 0.125, 0.1982], ["Sb", 0.125, 0.875, 0.1982], ["Sb", 0.375, 0.625, 0.1982], ["Sb", 0.625, 0.375, 0.1982], ["Sb", 0.875, 0.125, 0.1982], ["Sb", 0.625, 0.875, 0.1982], ["Sb", 0.875, 0.625, 0.1982], ["Ga", 0.0, 0.25, 0.1586], ["Ga", 0.25, 0.0, 0.1586], ["Ga", 0.0, 0.75, 0.1586], ["Ga", 0.25, 0.5, 0.1586], ["Ga", 0.5, 0.25, 0.1586], ["Ga", 0.75, 0.0, 0.1586], ["Ga", 0.5, 0.75, 0.1586], ["Ga", 0.75, 0.5, 0.1586], ["Sb", 0.125, 0.125, 0.1189], ["Sb", 0.375, 0.375, 0.1189], ["Sb", 0.125, 0.625, 0.1189], ["Sb", 0.375, 0.875, 0.1189], ["Sb", 0.625, 0.125, 0.1189], ["Sb", 0.875, 0.375, 0.1189], ["Sb", 0.625, 0.625, 0.1189], ["Sb", 0.875, 0.875, 0.1189], ["Ga", 0.0034, 0.0013, 0.0794], ["Ga", 0.2494, 0.2575, 0.0774], ["Ga", 0.9907, 0.5083, 0.0807], ["Ga", 0.26, 0.7379, 0.0793], ["Ga", 0.4992, 0.0037, 0.08], ["Ga", 0.7599, 0.2425, 0.0766], ["Ga", 0.5032, 0.4949, 0.0767], ["Ga", 0.741, 0.7573, 0.0817], ["Sb", 0.1296, 0.4013, 0.0413], ["Sb", 0.3776, 0.1169, 0.0358], ["Sb", 0.1248, 0.8619, 0.0437], ["Sb", 0.3929, 0.6323, 0.035], ["Sb", 0.6243, 0.3582, 0.0362], ["Sb", 0.9074, 0.1354, 0.0357], ["Sb", 0.6292, 0.8876, 0.0417], ["Sb", 0.8555, 0.6276, 0.0439], ["Ga", 0.0628, 0.2616, 0.9954], ["Ga", 0.2771, 0.9521, 0.0072], ["Ga", 0.9585, 0.7783, 0.0105], ["Ga", 0.2413, 0.5326, 0.998], ["Ga", 0.5369, 0.2519, 0.9816], ["Ga", 0.7826, 0.99, 0.0063], ["Ga", 0.5007, 0.7886, 0.997], ["Ga", 0.7449, 0.4994, 0.0016], ["P", 0.4274, 0.5991, 0.8631], ["O", 0.17, 0.6572, 0.9809], ["O", 0.4272, 0.8321, 0.4811], ["O", 0.8512, 0.8079, 0.5821], ["O", 0.7937, 0.2154, 0.9016], ["O", 0.6483, 0.8598, 0.7549], ["O", 0.7142, 0.0566, 0.9692], ["O", 0.4452, 0.1444, 0.5691], ["O", 0.9834, 0.2963, 0.9557], ["P", 0.288, 0.3252, 0.9567], ["P", 0.3545, 0.9168, 0.4582], ["O", 0.0694, 0.0817, 0.4984], ["O", 0.5467, 0.8605, 0.8761], ["O", 0.7035, 0.7683, 0.8463], ["O", 0.6794, 0.2395, 0.7825], ["O", 0.4073, 0.7023, 0.8889], ["O", 0.6972, 0.038, 0.4888], ["O", 0.9744, 0.4865, 0.9318], ["O", 0.2883, 0.5772, 0.747], ["O", 0.8025, 0.4023, 0.8135], ["O", 0.2258, 0.1963, 0.8009], ["O", 0.8029, 0.381, 0.9356], ["Al", 0.5439, 0.389, 0.8686], ["P", 0.6455, 0.8743, 0.8495], ["O", 0.0415, 0.7976, 0.4646], ["O", 0.8473, 0.3861, 0.4836], ["O", 0.4633, 0.1235, 0.9912], ["O", 0.0766, 0.5278, 0.4323], ["O", 0.6688, 0.6343, 0.7924], ["O", 0.2123, 0.2321, 0.4765], ["O", 0.3665, 0.9547, 0.7788], ["Al", 0.6702, 0.3804, 0.7938], ["O", 0.8696, 0.1157, 0.5135], ["O", 0.4753, 0.9222, 0.723], ["O", 0.2391, 0.8443, 0.4722], ["Al", 0.0321, 0.5339, 0.8918], ["O", 0.9385, 0.8554, 0.9125], ["O", 0.6408, 0.2613, 0.9463], ["O", 0.5748, 0.7288, 0.9611], ["P", 0.54, 0.5338, 0.4738], ["P", 0.8188, 0.8015, 0.6225], ["O", 0.1581, 0.8236, 0.944], ["P", 0.2623, 0.3292, 0.4591], ["O", 0.5457, 0.9654, 0.9465], ["O", 0.4649, 0.6312, 0.487], ["P", 0.9414, 0.233, 0.7554], ["O", 0.2049, 0.0343, 0.8455], ["Al", 0.5693, 0.0881, 0.4718], ["O", 0.3174, 0.1994, 0.8601], ["P", 0.4854, 0.0369, 0.5499], ["P", 0.1322, 0.9507, 0.9473], ["P", 0.4206, 0.8268, 0.879], ["O", 0.6277, 0.66, 0.73], ["O", 0.1934, 0.3974, 0.8096], ["O", 0.5143, 0.4338, 0.4994], ["O", 0.3666, 0.8502, 0.8452], ["O", 0.1826, 0.7202, 0.4242], ["P", 0.0495, 0.8776, 0.8161], ["Al", 0.2117, 0.1045, 0.4963], ["O", 0.8641, 0.5883, 0.4788], ["O", 0.3929, 0.314, 0.4626], ["O", 0.6564, 0.5418, 0.966], ["O", 0.5753, 0.4009, 0.8263], ["O", 0.0123, 0.1621, 0.7355], ["O", 0.9637, 0.2244, 0.4672], ["O", 0.6201, 0.7668, 0.4874], ["P", 0.3785, 0.6505, 0.7545], ["O", 0.1191, 0.2349, 0.8467], ["Al", 0.7729, 0.0898, 0.877], ["O", 0.1148, 0.6112, 0.8154], ["O", 0.3754, 0.8885, 0.9089], ["O", 0.8772, 0.9441, 0.4797], ["O", 0.4065, 0.3239, 0.968], ["O", 0.8427, 0.4989, 0.5383], ["P", 0.8489, 0.4869, 0.8376], ["O", 0.9894, 0.6536, 0.8657], ["O", 0.3013, 0.0206, 0.4731], ["O", 0.9336, 0.9168, 0.4106], ["O", 0.7768, 0.6906, 0.9484], ["O", 0.288, 0.2883, 0.9165], ["O", 0.1669, 0.8473, 0.8088], ["O", 0.2107, 0.2451, 0.9748], ["O", 0.7191, 0.7156, 0.6282], ["P", 0.3439, 0.2155, 0.5561], ["O", 0.3907, 0.109, 0.916], ["O", 0.3246, 0.5829, 0.8425], ["O", 0.4832, 0.755, 0.5377], ["O", 0.6028, 0.8074, 0.6767], ["O", 0.9126, 0.5732, 0.8118], ["Al", 0.5323, 0.8555, 0.5699], ["O", 0.2458, 0.0006, 0.9553], ["P", 0.8757, 0.3097, 0.4536], ["Al", 0.9183, 0.8487, 0.4483], ["O", 0.1717, 0.6556, 0.485], ["O", 0.0503, 0.9809, 0.9733], ["P", 0.6335, 0.811, 0.6398], ["O", 0.4466, 0.1177, 0.7467], ["O", 0.5633, 0.2378, 0.4834], ["O", 0.6654, 0.8008, 0.5606], ["Al", 0.3093, 0.8476, 0.8026], ["P", 0.4514, 0.0006, 0.7528], ["O", 0.6638, 0.3705, 0.8921], ["O", 0.6482, 0.4679, 0.758], ["P", 0.6622, 0.9967, 0.9381], ["O", 0.7084, 0.0362, 0.7834], ["O", 0.0955, 0.9863, 0.9095], ["O", 0.5185, 0.6406, 0.8406], ["O", 0.4836, 0.58, 0.7687], ["Al", 0.8417, 0.816, 0.9452], ["O", 0.0315, 0.2878, 0.7888], ["O", 0.7256, 0.9601, 0.8576], ["P", 0.7202, 0.2991, 0.9182], ["O", 0.411, 0.9404, 0.5587], ["P", 0.6574, 0.6487, 0.9434], ["O", 0.8575, 0.8694, 0.9883], ["O", 0.7733, 0.2446, 0.4454], ["O", 0.7305, 0.8981, 0.6306], ["P", 0.1577, 0.7542, 0.4614], ["O", 0.8846, 0.4418, 0.9888], ["P", 0.7779, 0.822, 0.5485], ["O", 0.9302, 0.4484, 0.864], ["Al", 0.1998, 0.5153, 0.8369], ["Al", 0.6595, 0.6363, 0.837], ["Al", 0.7522, 0.6816, 0.4809], ["O", 0.6095, 0.1165, 0.4244], ["O", 0.2349, 0.4358, 0.4763], ["O", 0.628, 0.6329, 0.9067], ["O", 0.1163, 0.1123, 0.4098], ["O", 0.988, 0.7286, 0.9645], ["O", 0.6315, 0.6443, 0.4097], ["O", 0.7554, 0.1527, 0.8358], ["O", 0.7318, 0.8965, 0.9302], ["O", 0.4272, 0.7197, 0.7252], ["O", 0.916, 0.7927, 0.6431], ["O", 0.2988, 0.2885, 0.5814], ["O", 0.4921, 0.0634, 0.5116], ["O", 0.9178, 0.3616, 0.4208], ["O", 0.6566, 0.5625, 0.4789], ["O", 0.7969, 0.9468, 0.5388], ["O", 0.011, 0.2543, 0.5317], ["O", 0.8751, 0.327, 0.7463], ["P", 0.9874, 0.9422, 0.8898], ["Al", 0.553, 0.79, 0.7217], ["P", 0.6097, 0.586, 0.7609], ["O", 0.3908, 0.8873, 0.9823], ["P", 0.4735, 0.3133, 0.4935], ["O", 0.7587, 0.5533, 0.8545], ["O", 0.274, 0.1358, 0.5357], ["P", 0.1041, 0.705, 0.951], ["O", 0.1086, 0.6433, 0.9183], ["O", 0.9815, 0.7648, 0.8109], ["P", 0.5048, 0.7505, 0.4996], ["O", 0.995, 0.9679, 0.7994], ["O", 0.8015, 0.7613, 0.4439], ["O", 0.3454, 0.8842, 0.4195], ["O", 0.3574, 0.7294, 0.7854], ["O", 0.8139, 0.753, 0.5188], ["O", 0.87, 0.1555, 0.7829], ["O", 0.4738, 0.2751, 0.8879], ["P", 0.9163, 0.4016, 0.9527], ["P", 0.8075, 0.0103, 0.503], ["O", 0.6599, 0.0688, 0.9063], ["O", 0.0405, 0.8852, 0.8584], ["O", 0.1472, 0.4765, 0.8751], ["O", 0.9137, 0.0364, 0.882], ["O", 0.4095, 0.2909, 0.5265], ["O", 0.0195, 0.4824, 0.5024], ["Al", 0.403, 0.9815, 0.9438], ["P", 0.8955, 0.4974, 0.5046], ["P", 0.0039, 0.6495, 0.827], ["P", 0.3729, 0.2132, 0.8968], ["P", 0.9869, 0.174, 0.5055], ["Al", 0.1195, 0.5258, 0.4738], ["O", 0.5925, 0.9972, 0.5652], ["O", 0.4571, 0.4976, 0.8833], ["O", 0.5389, 0.8215, 0.615], ["O", 0.475, 0.9906, 0.4485], ["O", 0.4971, 0.4963, 0.4395], ["P", 0.1354, 0.2908, 0.8085], ["O", 0.5809, 0.9072, 0.8156], ["P", 0.2168, 0.1501, 0.8397], ["O", 0.2474, 0.3256, 0.4205], ["P", 0.6105, 0.9531, 0.7774], ["P", 0.7529, 0.1528, 0.7969], ["O", 0.2462, 0.4425, 0.9581]]}, "structure_after_r2scan": {"lattice_angstrom": [[12.272, 0.0, 0.0], [0.0, 12.272, 0.0], [0.0, 0.0, 38.69]], "sites_fractional": [["Ga", 0.0207, 0.0178, 0.3918], ["Ga", 0.2016, 0.2139, 0.389], ["Ga", 0.0022, 0.4737, 0.3982], ["Ga", 0.2605, 0.7849, 0.3897], ["Ga", 0.5141, 0.0148, 0.4006], ["Ga", 0.7076, 0.209, 0.4021], ["Ga", 0.5406, 0.5385, 0.3932], ["Ga", 0.7404, 0.729, 0.3987], ["Sb", 0.1154, 0.3676, 0.3514], ["Sb", 0.3765, 0.1247, 0.3593], ["Sb", 0.1272, 0.8866, 0.3496], ["Sb", 0.3762, 0.6293, 0.3589], ["Sb", 0.6267, 0.3704, 0.3602], ["Sb", 0.8639, 0.126, 0.3592], ["Sb", 0.6293, 0.8761, 0.361], ["Sb", 0.882, 0.6183, 0.3607], ["Ga", 0.9866, 0.2438, 0.316], ["Ga", 0.2601, 0.0067, 0.3152], ["Ga", 0.9987, 0.746, 0.3179], ["Ga", 0.2508, 0.5004, 0.318], ["Ga", 0.499, 0.2517, 0.3187], ["Ga", 0.7489, 0.9988, 0.3184], ["Ga", 0.5018, 0.7533, 0.3188], ["Ga", 0.7544, 0.4984, 0.3194], ["Sb", 0.125, 0.125, 0.2775], ["Sb", 0.375, 0.375, 0.2775], ["Sb", 0.125, 0.625, 0.2775], ["Sb", 0.375, 0.875, 0.2775], ["Sb", 0.625, 0.125, 0.2775], ["Sb", 0.875, 0.375, 0.2775], ["Sb", 0.625, 0.625, 0.2775], ["Sb", 0.875, 0.875, 0.2775], ["Ga", 0.0, 0.0, 0.2379], ["Ga", 0.25, 0.25, 0.2379], ["Ga", 0.0, 0.5, 0.2379], ["Ga", 0.25, 0.75, 0.2379], ["Ga", 0.5, 0.0, 0.2379], ["Ga", 0.75, 0.25, 0.2379], ["Ga", 0.5, 0.5, 0.2379], ["Ga", 0.75, 0.75, 0.2379], ["Sb", 0.125, 0.375, 0.1982], ["Sb", 0.375, 0.125, 0.1982], ["Sb", 0.125, 0.875, 0.1982], ["Sb", 0.375, 0.625, 0.1982], ["Sb", 0.625, 0.375, 0.1982], ["Sb", 0.875, 0.125, 0.1982], ["Sb", 0.625, 0.875, 0.1982], ["Sb", 0.875, 0.625, 0.1982], ["Ga", 0.0, 0.25, 0.1586], ["Ga", 0.25, 0.0, 0.1586], ["Ga", 0.0, 0.75, 0.1586], ["Ga", 0.25, 0.5, 0.1586], ["Ga", 0.5, 0.25, 0.1586], ["Ga", 0.75, 0.0, 0.1586], ["Ga", 0.5, 0.75, 0.1586], ["Ga", 0.75, 0.5, 0.1586], ["Sb", 0.125, 0.125, 0.1189], ["Sb", 0.375, 0.375, 0.1189], ["Sb", 0.125, 0.625, 0.1189], ["Sb", 0.375, 0.875, 0.1189], ["Sb", 0.625, 0.125, 0.1189], ["Sb", 0.875, 0.375, 0.1189], ["Sb", 0.625, 0.625, 0.1189], ["Sb", 0.875, 0.875, 0.1189], ["Ga", 0.0039, 0.0009, 0.0793], ["Ga", 0.2479, 0.2599, 0.078], ["Ga", 0.99, 0.5096, 0.0806], ["Ga", 0.259, 0.7377, 0.079], ["Ga", 0.4976, 0.0025, 0.0807], ["Ga", 0.7598, 0.2439, 0.0767], ["Ga", 0.5043, 0.4963, 0.0768], ["Ga", 0.738, 0.7598, 0.0813], ["Sb", 0.1267, 0.3998, 0.0408], ["Sb", 0.3742, 0.1154, 0.0379], ["Sb", 0.1252, 0.8625, 0.0426], ["Sb", 0.3899, 0.6298, 0.0342], ["Sb", 0.6336, 0.369, 0.0365], ["Sb", 0.9043, 0.1313, 0.0346], ["Sb", 0.6244, 0.8878, 0.04], ["Sb", 0.8602, 0.636, 0.0436], ["Ga", 0.0557, 0.2583, 0.9966], ["Ga", 0.2753, 0.9541, 0.0052], ["Ga", 0.9601, 0.7841, 0.0075], ["Ga", 0.2395, 0.5263, 0.9974], ["Ga", 0.5407, 0.2583, 0.9857], ["Ga", 0.7765, 0.9891, 0.004], ["Ga", 0.4948, 0.7845, 0.996], ["Ga", 0.7534, 0.5098, 0.0015], ["P", 0.4278, 0.5816, 0.8578], ["O", 0.1696, 0.6485, 0.9783], ["O", 0.4202, 0.8248, 0.4781], ["O", 0.8402, 0.7967, 0.5813], ["O", 0.7832, 0.2067, 0.9015], ["O", 0.6437, 0.8496, 0.7498], ["O", 0.7124, 0.0521, 0.9654], ["O", 0.4364, 0.1315, 0.5688], ["O", 0.9785, 0.2952, 0.9571], ["P", 0.2838, 0.3142, 0.9579], ["P", 0.3518, 0.9162, 0.4562], ["O", 0.0657, 0.0751, 0.497], ["O", 0.5443, 0.8426, 0.8727], ["O", 0.7069, 0.7532, 0.8459], ["O", 0.6757, 0.2258, 0.7792], ["O", 0.4028, 0.6849, 0.8831], ["O", 0.6952, 0.0367, 0.4888], ["O", 0.9566, 0.4638, 0.9217], ["O", 0.286, 0.5635, 0.7529], ["O", 0.8024, 0.3932, 0.8071], ["O", 0.2161, 0.1792, 0.8015], ["O", 0.7893, 0.3614, 0.9421], ["Al", 0.5425, 0.3738, 0.8677], ["P", 0.6453, 0.8581, 0.8468], ["O", 0.0361, 0.7891, 0.4673], ["O", 0.8562, 0.3811, 0.4842], ["O", 0.4915, 0.1296, 0.0032], ["O", 0.084, 0.5236, 0.4313], ["O", 0.6748, 0.6207, 0.7897], ["O", 0.2009, 0.2307, 0.474], ["O", 0.3593, 0.957, 0.7793], ["Al", 0.6669, 0.3661, 0.7911], ["O", 0.8691, 0.104, 0.5157], ["O", 0.4564, 0.8998, 0.7239], ["O", 0.232, 0.8486, 0.4701], ["Al", 0.0329, 0.5199, 0.8863], ["O", 0.9232, 0.8466, 0.9108], ["O", 0.6258, 0.2476, 0.9458], ["O", 0.5632, 0.7263, 0.9583], ["P", 0.5382, 0.5256, 0.4726], ["P", 0.8068, 0.7908, 0.6215], ["O", 0.1507, 0.8078, 0.9386], ["P", 0.2602, 0.3258, 0.4584], ["O", 0.5346, 0.97, 0.9466], ["O", 0.4609, 0.625, 0.4827], ["P", 0.9424, 0.2107, 0.7537], ["O", 0.1902, 0.0272, 0.8495], ["Al", 0.5676, 0.0853, 0.4713], ["O", 0.3069, 0.1928, 0.8604], ["P", 0.4778, 0.0267, 0.5485], ["P", 0.1252, 0.9331, 0.9448], ["P", 0.4188, 0.8098, 0.875], ["O", 0.6242, 0.6474, 0.7279], ["O", 0.1884, 0.3827, 0.8057], ["O", 0.5074, 0.4297, 0.4992], ["O", 0.3636, 0.8407, 0.8422], ["O", 0.1676, 0.7285, 0.4219], ["P", 0.0458, 0.8698, 0.815], ["Al", 0.2069, 0.1024, 0.4935], ["O", 0.8613, 0.5823, 0.4757], ["O", 0.3882, 0.3008, 0.4644], ["O", 0.6474, 0.5429, 0.9694], ["O", 0.5793, 0.3824, 0.8256], ["O", 0.0191, 0.1372, 0.7373], ["O", 0.9491, 0.2085, 0.466], ["O", 0.6148, 0.7617, 0.485], ["P", 0.3777, 0.639, 0.7542], ["O", 0.1103, 0.23, 0.8463], ["Al", 0.7634, 0.0821, 0.875], ["O", 0.1138, 0.6015, 0.8099], ["O", 0.3746, 0.8667, 0.9061], ["O", 0.8718, 0.9367, 0.4797], ["O", 0.399, 0.3055, 0.9713], ["O", 0.844, 0.5035, 0.5366], ["P", 0.8532, 0.4747, 0.8313], ["O", 0.9906, 0.6408, 0.861], ["O", 0.3011, 0.0211, 0.4712], ["O", 0.9417, 0.9129, 0.4118], ["O", 0.7663, 0.686, 0.9478], ["O", 0.2886, 0.2783, 0.9176], ["O", 0.1644, 0.8411, 0.809], ["O", 0.2014, 0.2372, 0.9748], ["O", 0.7069, 0.7035, 0.6265], ["P", 0.3398, 0.2083, 0.5556], ["O", 0.3816, 0.0947, 0.9144], ["O", 0.3302, 0.568, 0.8347], ["O", 0.4751, 0.7449, 0.5342], ["O", 0.5881, 0.794, 0.6741], ["O", 0.9111, 0.5667, 0.8061], ["Al", 0.5208, 0.8431, 0.5671], ["O", 0.238, 0.9859, 0.9515], ["P", 0.8739, 0.3067, 0.4531], ["Al", 0.9171, 0.8427, 0.4484], ["O", 0.1804, 0.6548, 0.4823], ["O", 0.0471, 0.9576, 0.9725], ["P", 0.6201, 0.7978, 0.6371], ["O", 0.4482, 0.1038, 0.7422], ["O", 0.5626, 0.234, 0.4841], ["O", 0.6553, 0.7898, 0.5589], ["Al", 0.3051, 0.8428, 0.8], ["P", 0.4444, 0.9887, 0.7513], ["O", 0.6574, 0.3655, 0.8942], ["O", 0.6406, 0.4546, 0.7558], ["P", 0.6512, 0.9931, 0.9359], ["O", 0.7011, 0.0224, 0.7818], ["O", 0.0814, 0.9757, 0.9086], ["O", 0.5259, 0.6218, 0.8385], ["O", 0.4846, 0.5743, 0.7695], ["Al", 0.8261, 0.8126, 0.9436], ["O", 0.024, 0.273, 0.7876], ["O", 0.7181, 0.9493, 0.8555], ["P", 0.71, 0.2882, 0.9195], ["O", 0.4015, 0.9301, 0.5551], ["P", 0.6472, 0.6419, 0.9434], ["O", 0.8499, 0.8665, 0.9859], ["O", 0.7642, 0.2563, 0.4442], ["O", 0.7155, 0.8861, 0.6289], ["P", 0.1536, 0.7545, 0.4603], ["O", 0.8919, 0.4624, 0.9835], ["P", 0.7683, 0.8113, 0.5474], ["O", 0.941, 0.4326, 0.8547], ["Al", 0.2014, 0.5055, 0.8305], ["Al", 0.6664, 0.6215, 0.8344], ["Al", 0.7481, 0.6748, 0.479], ["O", 0.6077, 0.1153, 0.4243], ["O", 0.2371, 0.432, 0.4765], ["O", 0.6208, 0.6146, 0.9072], ["O", 0.1204, 0.1116, 0.41], ["O", 0.9845, 0.7188, 0.9637], ["O", 0.6303, 0.6393, 0.4108], ["O", 0.7482, 0.1431, 0.8335], ["O", 0.7137, 0.8879, 0.9285], ["O", 0.4216, 0.6929, 0.7213], ["O", 0.9016, 0.7837, 0.6431], ["O", 0.2937, 0.2774, 0.5818], ["O", 0.4895, 0.0581, 0.5108], ["O", 0.9257, 0.3559, 0.4214], ["O", 0.6536, 0.5554, 0.4799], ["O", 0.7874, 0.9365, 0.5383], ["O", 0.0077, 0.2504, 0.5288], ["O", 0.8769, 0.3014, 0.7413], ["P", 0.9753, 0.9321, 0.8882], ["Al", 0.543, 0.7744, 0.7187], ["P", 0.609, 0.5748, 0.7591], ["O", 0.3839, 0.8816, 0.9804], ["P", 0.4713, 0.3073, 0.4945], ["O", 0.7661, 0.5376, 0.8512], ["O", 0.2709, 0.1352, 0.5326], ["P", 0.0974, 0.6906, 0.949], ["O", 0.0954, 0.6231, 0.9176], ["O", 0.9809, 0.7568, 0.8075], ["P", 0.4988, 0.7439, 0.4962], ["O", 0.9933, 0.9616, 0.7987], ["O", 0.799, 0.7579, 0.4432], ["O", 0.3425, 0.8843, 0.4176], ["O", 0.3648, 0.7325, 0.7812], ["O", 0.8067, 0.7432, 0.5179], ["O", 0.8652, 0.1381, 0.7812], ["O", 0.4706, 0.2593, 0.8864], ["P", 0.9098, 0.3972, 0.9504], ["P", 0.8033, 0.0028, 0.5032], ["O", 0.648, 0.0607, 0.9031], ["O", 0.0286, 0.8729, 0.8572], ["O", 0.1536, 0.4737, 0.8701], ["O", 0.9038, 0.0279, 0.8802], ["O", 0.4131, 0.2864, 0.5287], ["O", 0.0221, 0.4887, 0.5017], ["Al", 0.3932, 0.9626, 0.9394], ["P", 0.8974, 0.4979, 0.503], ["P", 0.0038, 0.6397, 0.8222], ["P", 0.3681, 0.2019, 0.8964], ["P", 0.9817, 0.1656, 0.5043], ["Al", 0.1245, 0.5253, 0.473], ["O", 0.5823, 0.9848, 0.5649], ["O", 0.4497, 0.4809, 0.8792], ["O", 0.5256, 0.8065, 0.6124], ["O", 0.4743, 0.9862, 0.4477], ["O", 0.5024, 0.4819, 0.4383], ["P", 0.1281, 0.2775, 0.807], ["O", 0.5843, 0.8819, 0.8117], ["P", 0.2054, 0.1409, 0.8412], ["O", 0.2519, 0.3267, 0.4197], ["P", 0.6057, 0.938, 0.7741], ["P", 0.7475, 0.1389, 0.7944], ["O", 0.2465, 0.433, 0.9582]]}, "definitions": "The barrier for holes is the channel's valence edge less the insulator's, and that for electrons is the insulator's conduction edge less the channel's. By our own rule, the glass's valence edge passes over one filled level for every 20 anions, which in oxides usually puts it 0.2 to 0.7 eV under the highest, and with nitrogen can put it further. Its conduction edge passes over up to as many empty levels that are spread over fewer than ten atoms.", "run_times": ["r²SCAN and HSE06 on the channel's crystal in our DFT code (8 atoms): 64 s on 16 vCPUs (AMD EPYC).", "melt, quench and vibrations of the glass with PET-MAD, 6 runs (115 atoms): 2,138 to 3,183 s each on 4 vCPUs (AMD EPYC).", "r²SCAN relaxation of the glass in our DFT code, 6 runs (115 atoms): 130 to 1,609 s each on 16 vCPUs (AMD EPYC, Intel Xeon).", "levels of the glass in our DFT code, once with HSE06 and twice with dielectric-dependent PBE0, 6 runs (115 atoms): 221 to 770 s each on 16 vCPUs (AMD EPYC, Intel Xeon).", "melt and quench of the insulator on the channel with PET-MAD, 10 runs (273 atoms): 757 to 1,792 s each on 16 vCPUs (AMD EPYC, Intel Xeon).", "r²SCAN relaxation of the stack in our DFT code, 10 runs (273 atoms): 435 to 1,713 s each on 16 vCPUs (AMD EPYC, Intel Xeon)."]}